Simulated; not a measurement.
{"material": "amorphous SiO₂/largely crystalline HfO₂ with an oxide layer of Ta, at 10.9×10¹⁴ cations/cm²", "family": "thinner and thicker dipole layers between amorphous silica and largely crystalline hafnia", "design": {"dopant": "Ta", "codopant": null, "share": 50, "cations": 12}, "added_cations_1e14_per_cm2": {"Ta": 10.88}, "method": "Learned potentials made this structure. NEP89 quenched the two films, and PET-MAD relaxed them, and then, with every mass set to 25 u, melted the middle of the stack at 5000 K, held it at 3200 K for 4.5 ps, cooled it to 1400 K in 9 ps and then to 100 K, and relaxed it. r²SCAN at 500 eV (PAW, Γ point, dipole correction) then relaxed it for up to 12 steps, towards 0.12 eV/Å. Atoms tagged 0 stayed where the potentials put them, and those tagged 2 moved as one body. The undoped stacks' and crystalline oxides' values were calculated beforehand in the DFT code, with the same PAW files. A threshold shift is the vacuum step of a blank, which is the same stack with a layer of HfO₂, less this stack's. The blank's layer has as many cations as this one. What HSE06 adds to the blank is taken from a blank with eight. No cell was tested for whether bonds still join the silica to the hafnia.", "check_against_measurements": "At this dose the method failed its check. With La, Al and Y, mean shifts from the blank were 0.37 V off, where predicting no shift gives 0.29, though the three came out in the measured order. From the stack with no layer, which wasn't the check's zero, they were 0.20 V off. The measured values were interpolated or scaled from other doses, and the other elements and quantities are unchecked at this one. Measured with Ta alone, in other stacks: about +0.1 V from a cap of unknown dose (Sato et al., VLSI Symposium 2008).", "limits": "There is no silicon channel, gate metal or fixed charge, and the layer was put at the interface by hand. The potentials have no explicit long-range electrostatics. PET-MAD's energies favour large dipoles more than r²SCAN's do, so it probably exaggerates differences between layers. The slab's free faces can set its gap. The melt's height is fixed by an assumed volume for each oxide, which the added thickness mostly repeats.", "note": "This is one small glass. Its step scatters from glass to glass by 0.6 to 1.2 V, depending on the layer, so only the mean of many is a prediction. A state's shares are as the DFT code divides it among the atoms, and another division would give other shares.", "zero_of_the_shifts": "The blank only adds HfO₂ to HfO₂, which should shift nothing, yet its vacuum step lies 0.41 ± 0.05 V from that of the stack with no layer, for an unknown cause. So the zero of these shifts is unsure by about that much, and those from the blank were mostly more negative than the measured ones. This layer's mean shift is negative from the blank and positive from the stack with no layer, so the calculation doesn't show which way it moves a threshold.", "threshold_shift_of_all_cells_V": {"mean": -0.365, "standard_error": 0.061, "cells": 128, "mean_from_the_stack_with_no_layer": 0.045}, "r2SCAN": {"vacuum_step_hafnia_less_silica_eV": 0.332, "slab_gap_eV": 2.63, "highest_filled_state_shares": {"O": 0.96, "Si": 0.0, "Hf": 0.04, "Ta": 0.0}, "lowest_empty_state_shares": {"O": 0.34, "Si": 0.01, "Hf": 0.06, "Ta": 0.59}, "threshold_shift_V": -0.425, "largest_force_left_eV_per_angstrom": 0.061, "dopants": {"Ta": {"effective_coordination_number": 5.05, "oxygen_bond_angstrom": 1.942, "share_of_its_oxygens_on_Si": 0.2, "share_of_its_oxygens_on_Hf": 0.57}}, "Si_O_Si_bridges": 44, "oxygens_on_one_Si": 8, "O_O_bonds": 0}, "HSE06_on_that_structure": {"vacuum_step_hafnia_less_silica_eV": 0.341, "slab_gap_eV": 3.658}, "structure_from_the_learned_potentials": {"cell_angstrom": [10.5, 10.5, 31.0], "elements": "O O O O Si O O Si O O O Si O O Si O O Si O O O O O O O O O O Si O Si O Si O O Si O Si O O O O Si O Si O O Si O O Si Si Si O O Si O O O O O Si Si O Si Si O Si Si Si O O O O O O O O O O O Hf Hf O Hf Hf O O O O O O O O O O O O O Hf O Hf O Hf O O O Hf O O O O Hf O O O O O Hf O Hf O Hf Hf Hf Hf Hf Hf Hf Hf O O O Hf Hf O O Hf O O O Hf O Hf O O O O Ta O O O O O O O Ta Ta O Ta Ta O O O O Ta O O Ta Ta O Ta O Ta O O O O O O O O O Ta Ta O", "tags": "101111010100111100110011010010011000100010010101010101110000000101001001112111112221212111222121222222121211122211112212112111112122122222221112111111111111111111111111111111111111111111", "positions_angstrom": [[0.652, 1.493, 9.99], [8.316, 8.392, 5.36], [4.282, 3.616, 11.655], [6.332, 0.654, 10.264], [0.322, 2.912, 10.669], [7.818, 7.354, 12.004], [6.318, 6.711, 5.181], [3.229, 2.519, 11.145], [1.421, 1.264, 5.435], [8.836, 0.132, 11.383], [6.534, 1.057, 5.86], [5.37, 5.598, 5.873], [2.335, 8.276, 11.355], [4.272, 5.364, 9.708], [7.409, 8.591, 13.123], [10.09, 2.73, 12.089], [9.181, 1.003, 5.501], [1.27, 0.757, 8.732], [6.601, 9.85, 12.502], [7.428, 1.994, 12.318], [0.269, 9.429, 5.636], [5.67, 9.144, 5.668], [6.613, 7.591, 14.08], [3.129, 7.511, 8.847], [2.613, 5.385, 7.476], [5.611, 5.733, 12.086], [7.86, 4.992, 8.037], [8.038, 2.604, 7.218], [4.25, 5.211, 11.346], [3.978, 0.631, 5.636], [2.709, 4.539, 6.092], [9.178, 6.207, 9.968], [2.775, 8.747, 9.862], [3.137, 3.019, 6.389], [5.168, 0.045, 7.933], [8.206, 8.943, 8.26], [4.161, 9.581, 10.102], [0.126, 0.5, 6.019], [1.202, 4.577, 5.5], [2.591, 0.856, 7.805], [1.875, 3.42, 10.808], [9.595, 8.329, 7.682], [6.825, 8.054, 5.942], [3.018, 5.937, 12.089], [2.78, 1.459, 6.304], [3.921, 1.672, 9.931], [8.992, 4.563, 5.698], [8.854, 7.568, 10.729], [10.44, 6.802, 5.707], [2.87, 1.486, 12.365], [10.389, 5.257, 6.18], [9.81, 9.682, 12.293], [3.793, 6.082, 8.317], [8.867, 9.168, 13.56], [9.727, 3.7, 9.776], [7.269, 0.55, 11.583], [3.939, 5.173, 5.204], [8.042, 10.459, 7.695], [7.034, 8.044, 7.571], [0.086, 0.824, 7.631], [4.993, 6.322, 7.274], [9.786, 8.22, 6.066], [7.77, 4.099, 6.688], [8.067, 8.65, 9.817], [9.235, 4.966, 8.907], [4.893, 0.388, 9.517], [6.305, 4.276, 6.029], [5.329, 0.082, 6.31], [8.646, 2.978, 12.801], [7.97, 1.132, 6.583], [10.423, 5.112, 7.815], [1.596, 9.739, 9.324], [0.077, 0.087, 19.627], [4.545, 10.456, 22.094], [5.764, 7.03, 25.765], [8.13, 4.494, 12.509], [4.411, 6.999, 22.201], [5.845, 3.752, 17.313], [3.481, 1.966, 20.536], [2.759, 10.304, 18.859], [8.527, 1.778, 24.002], [1.807, 8.775, 25.391], [4.393, 0.027, 24.292], [8.991, 5.352, 19.609], [9.64, 3.528, 24.291], [5.39, 5.369, 21.641], [5.805, 5.273, 23.809], [5.729, 0.69, 19.428], [9.781, 10.452, 22.1], [3.245, 7.585, 19.48], [8.206, 7.024, 25.817], [2.954, 0.026, 25.815], [3.278, 5.277, 24.003], [3.901, 5.684, 17.544], [0.513, 7.028, 25.763], [1.844, 7.473, 21.624], [5.764, 3.526, 25.766], [0.556, 8.774, 23.806], [2.955, 3.526, 25.819], [1.806, 5.276, 25.391], [8.206, 0.026, 25.815], [7.059, 8.775, 25.392], [0.505, 5.004, 20.884], [1.807, 1.774, 25.391], [3.498, 1.102, 15.128], [0.555, 5.277, 23.805], [8.513, 5.837, 14.849], [0.169, 8.8, 21.318], [7.23, 5.907, 21.549], [3.277, 1.777, 24.002], [8.529, 8.775, 24.002], [8.526, 5.277, 24.001], [5.122, 7.361, 18.454], [5.913, 3.127, 19.859], [9.686, 7.213, 22.122], [7.383, 0.908, 21.294], [8.205, 3.528, 25.818], [5.805, 1.768, 23.809], [3.682, 8.703, 21.465], [0.554, 1.767, 23.807], [6.942, 9.727, 19.949], [5.524, 5.749, 19.593], [7.057, 1.774, 25.393], [9.065, 5.375, 21.694], [5.381, 1.706, 21.43], [9.239, 1.673, 21.164], [4.417, 4.116, 18.907], [10.348, 6.521, 15.695], [4.392, 3.527, 24.295], [6.917, 2.055, 18.352], [2.955, 7.026, 25.816], [5.805, 8.774, 23.808], [9.374, 0.456, 16.477], [9.643, 0.027, 24.29], [7.058, 5.276, 25.393], [3.277, 8.776, 24.002], [0.514, 3.528, 25.761], [4.392, 7.028, 24.292], [5.765, 0.027, 25.764], [0.514, 0.026, 25.763], [6.882, 8.341, 18.382], [8.405, 6.934, 18.446], [9.216, 3.396, 22.141], [9.643, 7.027, 24.29], [0.709, 2.494, 20.13], [3.761, 3.95, 15.398], [0.702, 7.168, 13.853], [1.292, 5.14, 18.539], [6.986, 5.752, 13.384], [1.62, 7.169, 16.662], [6.322, 4.639, 14.73], [4.868, 3.513, 22.207], [8.088, 0.28, 18.539], [3.955, 8.46, 17.189], [10.107, 8.353, 11.376], [6.823, 6.174, 17.319], [2.166, 0.547, 13.828], [2.862, 5.533, 15.922], [3.406, 6.667, 14.568], [7.489, 4.732, 16.306], [2.246, 8.556, 17.93], [9.437, 8.021, 17.099], [0.221, 2.914, 17.426], [3.452, 2.607, 17.833], [0.934, 9.75, 17.21], [9.721, 9.773, 18.085], [2.742, 9.247, 13.869], [9.266, 5.386, 17.15], [4.38, 2.314, 16.272], [10.385, 3.932, 19.048], [5.321, 8.575, 20.256], [2.022, 0.942, 20.102], [1.965, 10.07, 21.405], [2.361, 7.483, 13.098], [8.172, 2.997, 16.777], [1.09, 4.97, 15.522], [0.821, 7.865, 19.315], [0.92, 1.554, 14.914], [8.949, 2.764, 14.374], [5.894, 1.329, 16.684], [8.736, 2.714, 19.409], [0.604, 10.409, 12.834], [8.914, 8.618, 19.776], [9.906, 2.1, 15.922], [1.844, 6.149, 20.208], [3.306, 4.985, 20.445]]}, "structure_after_r2SCAN": {"cell_angstrom": [10.5, 10.5, 31.0], "elements": "O O O O Si O O Si O O O Si O O Si O O Si O O O O O O O O O O Si O Si O Si O O Si O Si O O O O Si O Si O O Si O O Si Si Si O O Si O O O O O Si Si O Si Si O Si Si Si O O O O O O O O O O O Hf Hf O Hf Hf O O O O O O O O O O O O O Hf O Hf O Hf O O O Hf O O O O Hf O O O O O Hf O Hf O Hf Hf Hf Hf Hf Hf Hf Hf O O O Hf Hf O O Hf O O O Hf O Hf O O O O Ta O O O O O O O Ta Ta O Ta Ta O O O O Ta O O Ta Ta O Ta O Ta O O O O O O O O O Ta Ta O", "tags": "101111010100111100110011010010011000100010010101010101110000000101001001112111112221212111222121222222121211122211112212112111112122122222221112111111111111111111111111111111111111111111", "positions_angstrom": [[0.661, 1.493, 9.984], [8.316, 8.392, 5.36], [4.314, 3.607, 11.626], [6.343, 0.667, 10.256], [0.349, 2.923, 10.644], [7.842, 7.37, 11.978], [6.318, 6.711, 5.181], [3.26, 2.528, 11.09], [1.421, 1.264, 5.435], [8.854, 0.14, 11.328], [6.534, 1.057, 5.86], [5.37, 5.598, 5.873], [2.34, 8.257, 11.307], [4.291, 5.327, 9.664], [7.433, 8.602, 13.106], [10.121, 2.75, 12.059], [9.181, 1.003, 5.501], [1.27, 0.757, 8.732], [6.63, 9.866, 12.488], [7.469, 2.003, 12.3], [0.269, 9.429, 5.636], [5.67, 9.144, 5.668], [6.638, 7.591, 14.047], [3.156, 7.522, 8.827], [2.613, 5.385, 7.476], [5.616, 5.773, 12.012], [7.86, 4.992, 8.037], [8.038, 2.604, 7.218], [4.27, 5.198, 11.303], [3.978, 0.631, 5.636], [2.709, 4.539, 6.092], [9.18, 6.21, 9.948], [2.784, 8.754, 9.838], [3.137, 3.019, 6.389], [5.168, 0.045, 7.933], [8.206, 8.943, 8.26], [4.155, 9.609, 10.095], [0.126, 0.5, 6.019], [1.202, 4.577, 5.5], [2.591, 0.856, 7.805], [1.905, 3.424, 10.746], [9.595, 8.329, 7.682], [6.825, 8.054, 5.942], [3.0, 5.9, 11.985], [2.78, 1.459, 6.304], [3.957, 1.711, 9.858], [8.992, 4.563, 5.698], [8.861, 7.571, 10.703], [10.44, 6.802, 5.707], [2.912, 1.442, 12.249], [10.389, 5.257, 6.18], [9.836, 9.685, 12.226], [3.793, 6.082, 8.317], [8.905, 9.175, 13.501], [9.738, 3.693, 9.752], [7.296, 0.563, 11.566], [3.939, 5.173, 5.204], [8.042, 10.459, 7.695], [7.034, 8.044, 7.571], [0.086, 0.824, 7.631], [4.993, 6.322, 7.274], [9.786, 8.22, 6.066], [7.77, 4.099, 6.688], [8.05, 8.649, 9.807], [9.235, 4.966, 8.907], [4.906, 0.403, 9.511], [6.305, 4.276, 6.029], [5.329, 0.082, 6.31], [8.67, 3.03, 12.741], [7.97, 1.132, 6.583], [10.423, 5.112, 7.815], [1.594, 9.733, 9.3], [0.17, -0.015, 19.377], [4.648, 10.336, 21.897], [5.886, 6.906, 25.559], [8.143, 4.522, 12.364], [4.513, 6.871, 21.996], [5.903, 3.65, 17.108], [3.585, 1.828, 20.312], [2.821, 10.219, 18.57], [8.649, 1.654, 23.797], [1.929, 8.651, 25.186], [4.515, -0.097, 24.086], [9.088, 5.22, 19.436], [9.762, 3.405, 24.086], [5.499, 5.252, 21.46], [5.927, 5.149, 23.603], [5.814, 0.546, 19.248], [9.887, 10.315, 21.879], [3.333, 7.478, 19.279], [8.328, 6.901, 25.612], [3.076, -0.098, 25.61], [3.4, 5.153, 23.798], [3.953, 5.548, 17.378], [0.635, 6.904, 25.558], [1.944, 7.351, 21.432], [5.886, 3.402, 25.561], [0.678, 8.651, 23.6], [3.077, 3.402, 25.613], [1.928, 5.152, 25.185], [8.328, -0.098, 25.61], [7.181, 8.651, 25.187], [0.603, 4.882, 20.697], [1.929, 1.65, 25.186], [3.59, 1.032, 14.967], [0.677, 5.153, 23.599], [8.537, 5.802, 14.708], [0.267, 8.668, 21.115], [7.337, 5.8, 21.329], [3.399, 1.654, 23.797], [8.651, 8.652, 23.796], [8.648, 5.153, 23.796], [5.198, 7.239, 18.272], [6.01, 2.996, 19.652], [9.789, 7.102, 21.911], [7.478, 0.808, 21.091], [8.327, 3.404, 25.613], [5.927, 1.644, 23.604], [3.791, 8.583, 21.301], [0.676, 1.643, 23.602], [7.027, 9.602, 19.772], [5.609, 5.623, 19.398], [7.179, 1.65, 25.188], [9.162, 5.263, 21.531], [5.475, 1.584, 21.25], [9.337, 1.555, 21.01], [4.501, 3.994, 18.742], [10.403, 6.406, 15.562], [4.514, 3.404, 24.09], [7.017, 1.91, 18.188], [3.077, 6.902, 25.611], [5.927, 8.65, 23.603], [9.463, 0.401, 16.289], [9.765, -0.097, 24.084], [7.18, 5.152, 25.188], [3.399, 8.652, 23.796], [0.636, 3.404, 25.555], [4.514, 6.904, 24.087], [5.887, -0.097, 25.559], [0.636, -0.097, 25.558], [6.965, 8.209, 18.213], [8.48, 6.819, 18.293], [9.322, 3.288, 21.943], [9.765, 6.903, 24.084], [0.809, 2.374, 19.986], [3.809, 3.855, 15.2], [0.695, 7.094, 13.716], [1.374, 5.014, 18.351], [7.01, 5.756, 13.312], [1.67, 7.047, 16.489], [6.356, 4.567, 14.582], [4.968, 3.392, 21.992], [8.145, 0.134, 18.32], [4.026, 8.307, 16.976], [10.126, 8.359, 11.304], [6.902, 6.038, 17.162], [2.227, 0.5, 13.724], [2.899, 5.409, 15.772], [3.455, 6.584, 14.449], [7.562, 4.611, 16.149], [2.332, 8.452, 17.739], [9.485, 7.896, 16.925], [0.336, 2.787, 17.298], [3.535, 2.494, 17.647], [0.989, 9.601, 16.959], [9.802, 9.67, 17.868], [2.75, 9.178, 13.817], [9.334, 5.261, 16.98], [4.495, 2.245, 16.106], [10.475, 3.82, 18.926], [5.408, 8.452, 20.07], [2.116, 0.829, 19.867], [2.081, 9.941, 21.144], [2.37, 7.433, 13.04], [8.253, 2.896, 16.689], [1.125, 4.838, 15.36], [0.913, 7.733, 19.118], [0.987, 1.536, 14.757], [8.98, 2.892, 14.322], [5.991, 1.227, 16.508], [8.843, 2.568, 19.252], [0.648, 10.391, 12.722], [9.016, 8.504, 19.574], [9.988, 2.067, 15.8], [1.943, 6.037, 20.024], [3.398, 4.868, 20.267]]}, "run_times": ["melt and quench of 2 cells with the learned potential PET-MAD, 64 runs (186 atoms): 2,757 to 5,511 s each on 4 vCPUs (AMD EPYC, Intel Xeon).", "r²SCAN relaxation, 128 runs (186 atoms): 140 to 1,916 s each on 16 vCPUs (AMD EPYC, Intel Xeon).", "HSE06 single point, 4 runs (186 atoms): 699 to 1,373 s each on 16 vCPUs (AMD EPYC, Intel Xeon)."]}